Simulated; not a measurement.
{"formula": "Ti2MoSn", "space_group": "P4/mmm", "property": "optical response and colour of a metal", "method": {"name": "r²SCAN", "program": "dft", "known_error": "In our tests on 21 metals, its reflectance near 633 nm missed the measured one by 4 percentage points in the median, but by 19 to 28 in copper, TiN and AuAl₂, and in an earlier test by 38 in VN."}, "notes": ["The spectrum is that of independent particles, without local fields or spin–orbit coupling. The free electrons' damping isn't calculated, but taken as 0.1 eV. The transitions between bands are smeared by 0.1 eV, and their lifetimes, which would smooth peaks and dips, are left out.", "A reflectance is a flat surface's at normal incidence, and the colour is that of its mirror reflection in daylight. They and ε are means over polarisations. The film is free-standing and has that mean ε, and the sunlight is AM1.5G. The sphere is far smaller than the wavelength, and a value for a range is a mean over photon energy.", "The lowest plasmon is taken as the first energy at which ε₁ rises through zero with an ε₂ under 2, or under 5 if that zero is sharp. The strongest peak of energy loss can lie far higher. Over 8 eV ε₁ often grazes zero, so the plasmon can be many eV wide, and another zero could have counted. Its energy hasn't been tested against measurement."], "structure": {"cell": {"a": 4.403, "c": 3.52}, "sites": [["Ti", "2e", 0, 0.5, 0.5], ["Mo", "1a", 0, 0, 0], ["Sn", "1c", 0.5, 0.5, 0]], "relaxed_in": "r²SCAN", "starting_structure": "a calculated one from the Alexandria database"}, "values": {"unscreened_plasma_energy_of_free_electrons_eV": 3.4, "least_unscreened_plasma_energy_over_polarisations_eV": 3.24, "polarisation_of_plasmon_and_onset": "along c", "lowest_plasmon_eV": 17.77, "interband_onset_eV": null, "reflectance_percent": {"450 nm": 57, "550 nm": 55, "633 nm": 57, "650 nm": 57}, "permittivity_at_633_nm": {"ε1": 5.4, "ε2": 28}, "interband_ε2": {"0.5 eV": 44, "0.75 eV": 32, "1 eV": 33, "1.25 eV": 35, "1.5 eV": 27, "2 eV": 27, "3 eV": 20, "5 eV": 10}, "colour_CIELAB": {"L*": 79, "a*": 1, "b*": -1, "C*": 1}, "sunlight_absorbed_by_an_opaque_piece_percent": 43, "daylight_through_a_10_nm_film_percent": 17, "width_of_hyperbolic_range_eV": 0.0, "absorption_of_a_small_sphere_in_water_um2_per_um3": {"400 to 700 nm": 11, "700 to 1350 nm": 3.9}, "mean_interband_ε2_from_800_to_2500_nm": 33}, "ground_state": {"method": "r²SCAN", "program": "dft", "energy_above_hull_meV_per_atom": 60, "magnetic_order": "none"}, "notes_on_the_results": {"notes": ["The free electrons' plasma energy is 3.40 eV (3.2 across c and 3.7 along c). The plasmon is given for light polarised along c, where the crystal conducts best. That polarisation's ε₁ first rises through zero at 0.65 eV, but with an ε₂ of 40 that is too damped to count as a plasmon. The lowest zero that is sharp, or has little loss, is the plasmon at 17.77 eV.", "For light polarised along c, the ε₂ of the transitions between bands is already over 1 at 0.3 eV, the lowest energy that is looked at, so no onset is given. A clear window, in which it stays under 1 just above the plasmon, is looked for only where the plasmon lies under 5 eV.", "The absorption of a small sphere of it in water has no strong, clear peak between 0.5 and 5 eV, but rises to 51 μm² per μm³ by 5 eV. The sphere's plasmon needs ε₁ near −3.5 and a small ε₂.", "From 4.00 eV to 4.34 eV, ε₁ is negative for one polarisation and positive for another, and that is the widest of several such stretches. But to count as hyperbolic it has to be larger in size than ε₂ in both, and no such range is 0.05 eV wide. Within that stretch it comes nearest at 4.02 eV, where ε is −0.66 + 13i across c and 0.46 + 9.8i along c.", "The remaining notes are on the crystal's structure and ground state.", "The crystal lies 60 meV per atom above another structure of this formula, one built by analogy with a form of Ti₂NbSn, in space group Cmcm."]}, "run_times": {"this_property": ["r²SCAN single point with independent-particle optics (4 atoms, 864 k-points, 63 bands, k·p interpolation between the k-points): 34 s on 4 vCPUs (Intel Xeon)."]}}